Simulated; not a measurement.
{"formula": "V2CrGa", "space_group": "Ama2", "property": "plasma frequency and Fermi velocity", "method": {"name": "r²SCAN", "program": "The DFT code and BoltzTraP2 26.3.1", "known_error": "In our tests on 28 metals, its plasma frequencies missed the measured ones by 13% in the median and were mostly too high, most of all in the magnets Fe and FeSn, at 1.7 and 2.6 times the measured."}, "notes": ["BoltzTraP2 interpolated the bands from 477 irreducible k-points. The sums over the Fermi surface are at 300 K, without spin–orbit coupling, averaged over magnetic domains. The plasma frequency is Drude's, unscreened. All electrons are taken to have one mean free path λ, which isn't calculated. Correlations that make electrons heavier are left out.", "These are the figures of the magnetic order that is given, and can change much with that order.", "The remaining notes are on the crystal's structure and ground state.", "r²SCAN puts the magnetic metals Cr, Fe and Co too low in energy beside many of their compounds, so one that has been made can seem unstable, most of all where that element is among its competing phases.", "r²SCAN can give a metal moments that are too large, or that the real one lacks, and can choose the wrong order.", "r²SCAN's large moments on V made several metals' volumes over 5% too large in our tests."], "caution": "The crystal's structure or ground state is in some doubt; see the notes after the results.", "structure": {"cell": {"a": 4.791, "b": 6.826, "c": 6.808}, "sites": [["V", "4a", 0, 0, 0], ["V", "4b", 0.25, 0.1267, 0.3771], ["Cr", "4b", 0.25, 0.3684, 0.1206], ["Ga", "4b", 0.25, 0.2477, 0.7482]], "relaxed_in": "r²SCAN", "starting_structure": "a calculated one from the Open Quantum Materials Database"}, "values": {"plasma_frequency_eV": 2.35, "rms_fermi_velocity_1e5_m_per_s": 2.01, "resistivity_times_mean_free_path_1e-16_ohm_m2": 19.8, "lowest_plasma_frequency_eV": 2.23, "highest_plasma_frequency_eV": 2.56, "resistivity_times_mean_free_path_along_best_axis_1e-16_ohm_m2": 17.6, "resistivity_times_mean_free_path_along_worst_axis_1e-16_ohm_m2": 22.0, "spin_polarisation_of_current_percent": 10}, "ground_state": {"method": "r²SCAN", "program": "dft", "energy_above_hull_meV_per_atom": 43, "magnetic_order": "ferrimagnetic"}, "notes_on_the_results": {"notes": ["The plasma frequency is 2.56 eV along a, 2.26 along c and 2.23 along b, with a root mean square of 2.35.", "The resistivity times λ is 17.6 × 10⁻¹⁶ Ω m² along a, 20.3 along b and 22.0 along c, with a harmonic mean of 19.8.", "The mean plasma frequency is 1.75 eV for the majority spin and 1.57 eV for the minority spin, which add in squares. In these sums the two spins have 0.34 and 0.39 states per eV and atom, with root-mean-square velocities of 2.19 and 1.83 × 10⁵ m/s. With one relaxation time, the current's spin polarisation is 10%, in favour of the majority spin.", "The remaining notes are on the crystal's structure and ground state.", "In its magnetic order, a distortion shifts atoms by up to 0.04 Å, which is averaged out in the structure that is given."]}, "run_times": {"this_property": ["r²SCAN single point with band energies, 3 runs (8 atoms, 768 k-points, spin-polarised): from 38 s (bands at 185 k-points) to 55 s (bands at 477 k-points) on 16 vCPUs (AMD EPYC), summing to 2.3 min.", "BoltzTraP2, band interpolation and Boltzmann transport, 2 runs (8 atoms): 4 s (11 bands, 185 irreducible k-points) and 5 s (12 bands, 477 irreducible k-points) on 4 vCPUs (AMD EPYC).", "Together these used 37 vCPU-minutes."]}}